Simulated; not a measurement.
{"formula": "C6H16N6O6", "space_group": "P2_1/c", "property": "orbital make-up of the electronic states", "method": {"name": "r²SCAN+rVV10, with Löwdin's projections of the states", "program": "our DFT code", "known_error": "In our tests on 61 crystals, our DFT code and VASP agreed within 0.05 eV on a centre and 1 point on a share nine times in ten, but another choice of orbitals often changes a share by 10 to 60% of itself, and typically moves a centre by 0.1 eV, or by 0.3 for an early metal's d and 0.7 for a metal's p."}, "notes": ["Our DFT code projects the states on free atoms' orbitals, made orthogonal by Löwdin's method, and our own script averages over energy, so counts and shares are approximate.", "A shell's centre is the mean energy of the middle 80% of its filled states, over all its element's atoms, and its marks are the means around their 10% and 90% points. Its count includes its share of the bonds, so a formally empty shell has one too.", "Energies are from the valence-band top, and states are counted down to −12 eV. A shell may have gaps between its marks, so its centre is a mean and needn't be a level. Weight in a distant band can pull a mark far out, and the centre too.", "The shares of the highest filled and the lowest empty state are means over any states that are degenerate with them. Those within 0.3 eV can differ, since a flatter band nearby can outweigh that state.", "The rest of the states lies in shells that aren't named, such as most elements' outer s, or in no orbital, as between the atoms.", "The remaining notes are on the crystal's structure and ground state.", "In a crystal of molecules, the gap in r²SCAN+rVV10 was typically 35 to 45% narrower than by G₀W₀ in our tests."], "caution": "Some of these results are doubtful; see the notes after them.", "values": {"filled_shells": {"C 2p": {"electrons_per_atom": 2.1, "centre_eV": -6.48, "lower_mark_eV": -9.9, "upper_mark_eV": -2.1}, "H 1s": {"electrons_per_atom": 0.5, "centre_eV": -8.34, "lower_mark_eV": -11.0, "upper_mark_eV": -6.4}, "O 2p": {"electrons_per_atom": 4.8, "centre_eV": -4.43, "lower_mark_eV": -8.3, "upper_mark_eV": -1.3}, "N 2p": {"electrons_per_atom": 4.2, "centre_eV": -5.96, "lower_mark_eV": -10.4, "upper_mark_eV": -1.5}}, "shares_within_0.3_eV_of_the_valence_band_top_percent": {"O 2p": 67, "C 2p": 26, "N 2p": 2, "H 1s": 2, "the rest": 3}, "shares_within_0.3_eV_of_the_conduction_band_bottom_percent": {"C 2p": 65, "O 2p": 30, "H 1s": 1, "the rest": 4}, "shares_of_the_highest_filled_state_percent": {"O 2p": 69, "C 2p": 24, "N 2p": 2, "H 1s": 2, "the rest": 3}, "shares_of_the_lowest_empty_state_percent": {"C 2p": 63, "O 2p": 31, "H 1s": 1, "N 2p": 1, "the rest": 4}}, "structure": {"cell": {"a": 3.535, "b": 17.622, "c": 9.085, "beta": 98.59}, "sites": [["C", "4e", 0.0574, 0.0575, 0.0122], ["C", "4e", 0.1244, 0.5088, 0.61], ["C", "4e", 0.2709, 0.662, 0.0843], ["H", "4e", 0.05, 0.1901, 0.6139], ["H", "4e", 0.0975, 0.7336, 0.5037], ["H", "4e", 0.1893, 0.5695, 0.9488], ["H", "4e", 0.2766, 0.1503, 0.8608], ["H", "4e", 0.4212, 0.5518, 0.129], ["H", "4e", 0.4262, 0.1536, 0.2036], ["H", "4e", 0.4462, 0.7447, 0.2325], ["H", "4e", 0.5185, 0.1095, 0.7551], ["O", "4e", 0.135, 0.1267, 0.0272], ["O", "4e", 0.2803, 0.5192, 0.7417], ["O", "4e", 0.383, 0.1573, 0.7676], ["N", "4e", 0.1136, 0.7105, 0.9803], ["N", "4e", 0.2678, 0.5876, 0.0546], ["N", "4e", 0.4241, 0.6875, 0.217]], "relaxed_in": "r²SCAN+rVV10", "starting_structure": "a measured one from the Crystallography Open Database"}, "ground_state": {"method": "r²SCAN+rVV10", "program": "our DFT code", "energy_above_hull_meV_per_atom": 105, "magnetic_order": "none"}, "notes_on_the_results": {"notes": ["What a shell has below the lowest energy that is counted, as in the 2s bands of N, O and F, is left out, so its count can be short. That limit may run through a band here, so the marks and centres of H 1s and N 2p may depend on it.", "The remaining notes are on the crystal's structure and ground state.", "Its volume ends 8% smaller and its cell's a ends 7% shorter than in the measured structure from which it began. The calculation leaves out thermal and zero-point expansion."]}, "run_times": {"this_property": ["Our DFT code, r²SCAN+rVV10 single point with density of states (68 atoms, 63 k-points, 448-point k-mesh for the density of states): 1.9 min on 16 vCPUs (AMD EPYC)."]}}